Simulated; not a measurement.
{"material": "amorphous Zr₀.₉Mg₀.₁O₁.₉ on 4H-SiC", "family": "amorphous insulators on GaN and silicon carbide", "design": {"channel": "4H-SiC", "host": "Zr", "guest": "Mg", "share": 0.1, "nitrogen": 0}, "what": "one periodic stack of amorphous Zr₀.₉Mg₀.₁O₁.₉ and 4H-SiC(0001), with two interfaces", "formula": "Mg3Zr29C120H24O73Si120", "method": "Quenched from the melt with the learned potential PET-MAD, and partly relaxed in r²SCAN with the channel's inner planes held. The barriers use this stack's line-up, HSE06 edges for the channel, and dielectric-dependent PBE0 edges for the vibrating glass. The channel is two mirrored halves, whose backs are capped with hydrogen and face each other across a gap.", "check_against_measurements": {"summary": "Barriers for holes were compared with 18 photoemission values from three groups, mostly of simple oxides on GaN. A change of insulator within one group's values was 0.63 eV off, against 1.03 eV for predicting no change, but among the metal oxides alone it was hardly better than predicting no change. Barriers for electrons failed the same check (1.6 eV off, no better than no change), and oxynitrides, the interface's own dipole and the other properties are unchecked.", "properties": {"barrier for holes": {"bar": "missed, with an error in a change of 0.63 eV, where 0.5 was allowed and predicting no change gives 1.03", "least_change_taken_as_resolved": "0.65 eV"}}, "failed": {"barrier for electrons": "an error in a change of 1.63 eV, against a bar of 0.50 and 1.60 for predicting no change"}}, "known_limit": "Against 12 measured cases on GaN and SiC, ten of this method's conduction edges were within about 0.8 eV, as often high as low. MgO's was about 3 eV too low, and that of an oxide of Al and Ti 1.5 eV too high. So a change in the barrier for electrons between insulators was no better than predicting none.", "caveats": ["By our own rule, a cell is partly crystallised if its cations' strongest Bragg peak is over half a perfect crystal's. Glassy ones have 0.15 to 0.4 of it, and some lie between.", "The hybrid's gaps of these glasses can miss those of real films by about 2 eV either way. Silica's is 9.9 eV against a measured 8.9 (Afanas'ev and Stesmans, 2000), and MgO's barriers on GaN are 2.3 eV for holes and 0.1 for electrons, against a measured 1.2 and 2.8 (Supardan and colleagues, 2019)."], "quench_ps": 13.8, "partly_crystallised": false, "strongest_bragg_peak_of_the_cations": 0.28, "barriers_ev": {"electrons": 0.26, "holes": 2.124}, "r2scan_gap_at_one_k_point_ev": 2.675, "largest_force_left_ev_angstrom": 0.118, "structure_from_learned_potential": {"lattice_angstrom": [[9.228, 5.328, 0.0], [-9.228, 5.328, 0.0], [0.0, 0.0, 43.674]], "sites_fractional": [["Si", 0.9955, 0.4993, 0.6282], ["Si", 0.1663, 0.8358, 0.6283], ["Si", 0.0026, 0.0036, 0.6288], ["Si", 0.1645, 0.3372, 0.6272], ["Si", 0.3314, 0.6677, 0.6274], ["Si", 0.3333, 0.1692, 0.6256], ["Si", 0.498, 0.5002, 0.6274], ["Si", 0.6672, 0.8331, 0.6281], ["Si", 0.4988, 0.0006, 0.6273], ["Si", 0.6652, 0.3334, 0.6267], ["Si", 0.8325, 0.6691, 0.6282], ["Si", 0.8318, 0.1675, 0.6267], ["C", 0.1638, 0.6671, 0.614], ["C", 0.3318, 0.0002, 0.613], ["C", 0.1659, 0.1699, 0.6131], ["C", 0.3332, 0.5024, 0.613], ["C", 0.4996, 0.8336, 0.6135], ["C", 0.5004, 0.3357, 0.6126], ["C", 0.6656, 0.666, 0.6134], ["C", 0.8343, 0.0007, 0.6139], ["C", 0.6645, 0.1668, 0.6127], ["C", 0.8317, 0.5017, 0.6134], ["C", 0.9999, 0.8353, 0.6139], ["C", 0.9982, 0.3356, 0.6129], ["Si", 0.1659, 0.6666, 0.5702], ["Si", 0.3328, 0.9995, 0.5698], ["Si", 0.166, 0.167, 0.5699], ["Si", 0.3335, 0.5006, 0.5698], ["Si", 0.5001, 0.8333, 0.5701], ["Si", 0.5003, 0.334, 0.5695], ["Si", 0.6665, 0.6664, 0.5701], ["Si", 0.8337, 0.9999, 0.5703], ["Si", 0.6661, 0.1665, 0.5697], ["Si", 0.8331, 0.5004, 0.57], ["Si", 1.0, 0.8337, 0.5703], ["Si", 0.9998, 0.334, 0.5698], ["C", 0.1667, 0.5, 0.5555], ["C", 0.3333, 0.8333, 0.5555], ["C", 0.1667, 1.0, 0.5555], ["C", 0.3333, 0.3333, 0.5555], ["C", 0.5, 0.6667, 0.5555], ["C", 0.5, 0.1667, 0.5555], ["C", 0.6667, 0.5, 0.5555], ["C", 0.8333, 0.8333, 0.5555], ["C", 0.6667, 1.0, 0.5555], ["C", 0.8333, 0.3333, 0.5555], ["C", 0.0, 0.6667, 0.5555], ["C", 0.0, 0.1667, 0.5555], ["Si", 0.1667, 0.5, 0.5122], ["Si", 0.3333, 0.8333, 0.5122], ["Si", 0.1667, 1.0, 0.5122], ["Si", 0.3333, 0.3333, 0.5122], ["Si", 0.5, 0.6667, 0.5122], ["Si", 0.5, 0.1667, 0.5122], ["Si", 0.6667, 0.5, 0.5122], ["Si", 0.8333, 0.8333, 0.5122], ["Si", 0.6667, 1.0, 0.5122], ["Si", 0.8333, 0.3333, 0.5122], ["Si", 0.0, 0.6667, 0.5122], ["Si", 0.0, 0.1667, 0.5122], ["C", 0.1667, 0.6667, 0.4977], ["C", 0.3333, 0.0, 0.4977], ["C", 0.1667, 0.1667, 0.4977], ["C", 0.3333, 0.5, 0.4977], ["C", 0.5, 0.8333, 0.4977], ["C", 0.5, 0.3333, 0.4977], ["C", 0.6667, 0.6667, 0.4977], ["C", 0.8333, 0.0, 0.4977], ["C", 0.6667, 0.1667, 0.4977], ["C", 0.8333, 0.5, 0.4977], ["C", 0.0, 0.8333, 0.4977], ["C", 0.0, 0.3333, 0.4977], ["Si", 0.1667, 0.6667, 0.4545], ["Si", 0.3333, 0.0, 0.4545], ["Si", 0.1667, 0.1667, 0.4545], ["Si", 0.3333, 0.5, 0.4545], ["Si", 0.5, 0.8333, 0.4545], ["Si", 0.5, 0.3333, 0.4545], ["Si", 0.6667, 0.6667, 0.4545], ["Si", 0.8333, 0.0, 0.4545], ["Si", 0.6667, 0.1667, 0.4545], ["Si", 0.8333, 0.5, 0.4545], ["Si", 0.0, 0.8333, 0.4545], ["Si", 0.0, 0.3333, 0.4545], ["C", 1.0, 0.5, 0.4402], ["C", 0.1667, 0.8333, 0.4402], ["C", 0.0, 0.0, 0.4402], ["C", 0.1667, 0.3333, 0.4402], ["C", 0.3333, 0.6667, 0.4402], ["C", 0.3333, 0.1667, 0.4402], ["C", 0.5, 0.5, 0.4402], ["C", 0.6667, 0.8333, 0.4402], ["C", 0.5, 1.0, 0.4402], ["C", 0.6667, 0.3333, 0.4402], ["C", 0.8333, 0.6667, 0.4402], ["C", 0.8333, 0.1667, 0.4402], ["Si", 1.0, 0.5, 0.3969], ["Si", 0.1667, 0.8333, 0.3969], ["Si", 0.0, 0.0, 0.3969], ["Si", 0.1667, 0.3333, 0.3969], ["Si", 0.3333, 0.6667, 0.3969], ["Si", 0.3333, 0.1667, 0.3969], ["Si", 0.5, 0.5, 0.3969], ["Si", 0.6667, 0.8333, 0.3969], ["Si", 0.5, 1.0, 0.3969], ["Si", 0.6667, 0.3333, 0.3969], ["Si", 0.8333, 0.6667, 0.3969], ["Si", 0.8333, 0.1667, 0.3969], ["C", 0.1667, 0.6667, 0.3824], ["C", 0.3333, 0.0, 0.3824], ["C", 0.1667, 0.1667, 0.3824], ["C", 0.3333, 0.5, 0.3824], ["C", 0.5, 0.8333, 0.3824], ["C", 0.5, 0.3333, 0.3824], ["C", 0.6667, 0.6667, 0.3824], ["C", 0.8333, 0.0, 0.3824], ["C", 0.6667, 0.1667, 0.3824], ["C", 0.8333, 0.5, 0.3824], ["C", 0.0, 0.8333, 0.3824], ["C", 0.0, 0.3333, 0.3824], ["H", 0.1667, 0.6667, 0.3579], ["H", 0.3333, 0.0, 0.3579], ["H", 0.1667, 0.1667, 0.3579], ["H", 0.3333, 0.5, 0.3579], ["H", 0.5, 0.8333, 0.3579], ["H", 0.5, 0.3333, 0.3579], ["H", 0.6667, 0.6667, 0.3579], ["H", 0.8333, 0.0, 0.3579], ["H", 0.6667, 0.1667, 0.3579], ["H", 0.8333, 0.5, 0.3579], ["H", 0.0, 0.8333, 0.3579], ["H", 0.0, 0.3333, 0.3579], ["Si", 0.0057, 0.5022, 0.9991], ["Si", 0.1682, 0.8359, 0.0001], ["Si", 0.0026, 0.0011, 0.9988], ["Si", 0.1703, 0.3351, 0.0007], ["Si", 0.3381, 0.6704, 0.0009], ["Si", 0.3338, 0.1682, 0.9994], ["Si", 0.5027, 0.505, 0.0005], ["Si", 0.6675, 0.8364, 0.9995], ["Si", 0.5029, 0.005, 0.9987], ["Si", 0.6663, 0.3361, 0.9985], ["Si", 0.8334, 0.671, 0.9982], ["Si", 0.836, 0.1713, 1.0], ["C", 0.1689, 0.6696, 0.0143], ["C", 0.3349, 0.0021, 0.0137], ["C", 0.168, 0.1671, 0.0142], ["C", 0.3359, 0.5025, 0.0147], ["C", 0.5031, 0.8389, 0.0142], ["C", 0.5007, 0.3359, 0.0139], ["C", 0.6688, 0.67, 0.0143], ["C", 0.8358, 0.0033, 0.0131], ["C", 0.6687, 0.1706, 0.0137], ["C", 0.8357, 0.5029, 0.0121], ["C", 0.0009, 0.834, 0.0139], ["C", 0.0026, 0.3356, 0.0145], ["Si", 0.1667, 0.6672, 0.0576], ["Si", 0.3336, 0.0002, 0.0573], ["Si", 0.1668, 0.1664, 0.0574], ["Si", 0.3339, 0.5003, 0.0578], ["Si", 0.5007, 0.8347, 0.0574], ["Si", 0.5001, 0.3337, 0.0573], ["Si", 0.6672, 0.6672, 0.0575], ["Si", 0.8338, 0.0006, 0.0571], ["Si", 0.6669, 0.1673, 0.0573], ["Si", 0.8337, 0.5006, 0.0566], ["Si", 0.9999, 0.8332, 0.0573], ["Si", 0.0002, 0.3337, 0.0576], ["C", 0.1667, 0.5, 0.0719], ["C", 0.3333, 0.8333, 0.0719], ["C", 0.1667, 1.0, 0.0719], ["C", 0.3333, 0.3333, 0.0719], ["C", 0.5, 0.6667, 0.0719], ["C", 0.5, 0.1667, 0.0719], ["C", 0.6667, 0.5, 0.0719], ["C", 0.8333, 0.8333, 0.0719], ["C", 0.6667, 1.0, 0.0719], ["C", 0.8333, 0.3333, 0.0719], ["C", 0.0, 0.6667, 0.0719], ["C", 0.0, 0.1667, 0.0719], ["Si", 0.1667, 0.5, 0.1153], ["Si", 0.3333, 0.8333, 0.1153], ["Si", 0.1667, 1.0, 0.1153], ["Si", 0.3333, 0.3333, 0.1153], ["Si", 0.5, 0.6667, 0.1153], ["Si", 0.5, 0.1667, 0.1153], ["Si", 0.6667, 0.5, 0.1153], ["Si", 0.8333, 0.8333, 0.1153], ["Si", 0.6667, 1.0, 0.1153], ["Si", 0.8333, 0.3333, 0.1153], ["Si", 0.0, 0.6667, 0.1153], ["Si", 0.0, 0.1667, 0.1153], ["C", 0.1667, 0.6667, 0.1297], ["C", 0.3333, 0.0, 0.1297], ["C", 0.1667, 0.1667, 0.1297], ["C", 0.3333, 0.5, 0.1297], ["C", 0.5, 0.8333, 0.1297], ["C", 0.5, 0.3333, 0.1297], ["C", 0.6667, 0.6667, 0.1297], ["C", 0.8333, 0.0, 0.1297], ["C", 0.6667, 0.1667, 0.1297], ["C", 0.8333, 0.5, 0.1297], ["C", 0.0, 0.8333, 0.1297], ["C", 0.0, 0.3333, 0.1297], ["Si", 0.1667, 0.6667, 0.173], ["Si", 0.3333, 0.0, 0.173], ["Si", 0.1667, 0.1667, 0.173], ["Si", 0.3333, 0.5, 0.173], ["Si", 0.5, 0.8333, 0.173], ["Si", 0.5, 0.3333, 0.173], ["Si", 0.6667, 0.6667, 0.173], ["Si", 0.8333, 0.0, 0.173], ["Si", 0.6667, 0.1667, 0.173], ["Si", 0.8333, 0.5, 0.173], ["Si", 0.0, 0.8333, 0.173], ["Si", 0.0, 0.3333, 0.173], ["C", 1.0, 0.5, 0.1872], ["C", 0.1667, 0.8333, 0.1872], ["C", 0.0, 0.0, 0.1872], ["C", 0.1667, 0.3333, 0.1872], ["C", 0.3333, 0.6667, 0.1872], ["C", 0.3333, 0.1667, 0.1872], ["C", 0.5, 0.5, 0.1872], ["C", 0.6667, 0.8333, 0.1872], ["C", 0.5, 1.0, 0.1872], ["C", 0.6667, 0.3333, 0.1872], ["C", 0.8333, 0.6667, 0.1872], ["C", 0.8333, 0.1667, 0.1872], ["Si", 1.0, 0.5, 0.2306], ["Si", 0.1667, 0.8333, 0.2306], ["Si", 0.0, 0.0, 0.2306], ["Si", 0.1667, 0.3333, 0.2306], ["Si", 0.3333, 0.6667, 0.2306], ["Si", 0.3333, 0.1667, 0.2306], ["Si", 0.5, 0.5, 0.2306], ["Si", 0.6667, 0.8333, 0.2306], ["Si", 0.5, 1.0, 0.2306], ["Si", 0.6667, 0.3333, 0.2306], ["Si", 0.8333, 0.6667, 0.2306], ["Si", 0.8333, 0.1667, 0.2306], ["C", 0.1667, 0.6667, 0.245], ["C", 0.3333, 0.0, 0.245], ["C", 0.1667, 0.1667, 0.245], ["C", 0.3333, 0.5, 0.245], ["C", 0.5, 0.8333, 0.245], ["C", 0.5, 0.3333, 0.245], ["C", 0.6667, 0.6667, 0.245], ["C", 0.8333, 0.0, 0.245], ["C", 0.6667, 0.1667, 0.245], ["C", 0.8333, 0.5, 0.245], ["C", 0.0, 0.8333, 0.245], ["C", 0.0, 0.3333, 0.245], ["H", 0.1667, 0.6667, 0.2695], ["H", 0.3333, 0.0, 0.2695], ["H", 0.1667, 0.1667, 0.2695], ["H", 0.3333, 0.5, 0.2695], ["H", 0.5, 0.8333, 0.2695], ["H", 0.5, 0.3333, 0.2695], ["H", 0.6667, 0.6667, 0.2695], ["H", 0.8333, 0.0, 0.2695], ["H", 0.6667, 0.1667, 0.2695], ["H", 0.8333, 0.5, 0.2695], ["H", 0.0, 0.8333, 0.2695], ["H", 0.0, 0.3333, 0.2695], ["O", 0.632, 0.5092, 0.9085], ["O", 0.4804, 0.6714, 0.8994], ["O", 0.829, 0.1786, 0.6634], ["O", 0.8262, 0.8232, 0.9057], ["O", 0.0901, 0.8472, 0.8007], ["O", 0.0262, 0.1828, 0.9032], ["O", 0.3383, 0.1689, 0.9617], ["O", 0.8593, 0.682, 0.7248], ["O", 0.1686, 0.8343, 0.6666], ["O", 0.5877, 0.5082, 0.7202], ["O", 0.8585, 0.3385, 0.9083], ["Zr", 0.4251, 0.6965, 0.7589], ["O", 0.2462, 0.3236, 0.8416], ["O", 0.3879, 0.0121, 0.7938], ["O", 0.341, 0.1769, 0.6629], ["Zr", 0.4837, 0.1145, 0.7553], ["Zr", 0.9716, 0.5124, 0.8787], ["O", 0.8453, 0.1806, 0.727], ["Zr", 0.2038, 0.6804, 0.9346], ["O", 0.0135, 0.076, 0.8467], ["O", 0.0072, 0.9887, 0.9617], ["Zr", 0.5894, 0.1462, 0.8236], ["O", 0.0879, 0.6882, 0.8445], ["O", 0.4997, 0.9337, 0.7365], ["Zr", 0.0727, 0.5108, 0.7623], ["Zr", 0.2703, 0.8143, 0.8209], ["O", 0.6498, 0.8674, 0.8495], ["Zr", 0.9081, 0.6617, 0.819], ["O", 0.2413, 0.1933, 0.7885], ["Zr", 0.3067, 0.5072, 0.8688], ["Zr", 0.002, 0.6669, 0.6966], ["O", 0.0449, 0.3537, 0.7877], ["Zr", 0.6977, 0.7194, 0.7012], ["O", 0.0779, 0.4257, 0.8536], ["O", 0.662, 0.3306, 0.6649], ["Zr", 0.1692, 0.1594, 0.881], ["O", 0.5098, 0.5351, 0.8436], ["Zr", 0.5009, 0.8626, 0.8806], ["Zr", 0.6719, 0.1716, 0.9302], ["O", 0.3687, 0.0905, 0.7151], ["Zr", 0.3132, 0.4863, 0.6954], ["O", 0.9769, 0.4961, 0.6664], ["O", 0.5094, 0.5105, 0.9622], ["Mg", 0.3373, 0.0109, 0.9333], ["O", 0.4907, 0.4918, 0.6658], ["Zr", 0.7343, 0.4986, 0.7537], ["Zr", 0.5014, 0.3159, 0.6956], ["Zr", 0.9908, 0.2444, 0.8271], ["O", 0.6649, 0.1472, 0.7793], ["O", 0.8394, 0.1866, 0.9616], ["Zr", 0.1764, 0.0849, 0.6995], ["O", 0.4733, 0.6944, 0.7126], ["O", 0.5229, 0.2873, 0.8353], ["O", 0.6637, 0.0199, 0.903], ["O", 0.4907, 0.9913, 0.6647], ["O", 0.9322, 0.4807, 0.7248], ["O", 0.5076, 0.0216, 0.9611], ["Zr", 0.4781, 0.3402, 0.9325], ["O", 0.1674, 0.3558, 0.6643], ["O", 0.7229, 0.6192, 0.7888], ["O", 0.5352, 0.3241, 0.7729], ["O", 0.1653, 0.5086, 0.9066], ["O", 0.0247, 0.0132, 0.6662], ["Zr", 0.8182, 0.2982, 0.6966], ["O", 0.9084, 0.5338, 0.7826], ["Zr", 0.0682, 0.0104, 0.7825], ["O", 0.8375, 0.6752, 0.6662], ["O", 0.2303, 0.5094, 0.7352], ["O", 0.8112, 0.5053, 0.8531], ["O", 0.1696, 0.8365, 0.9611], ["Mg", 0.8372, 0.9213, 0.8668], ["O", 0.7897, 0.2003, 0.8365], ["O", 0.8268, 0.7795, 0.8356], ["O", 0.3408, 0.6733, 0.9639], ["Zr", 0.6256, 0.7193, 0.8177], ["Zr", 0.6379, 0.6878, 0.9294], ["O", 0.0242, 0.6732, 0.9099], ["O", 0.4438, 0.5529, 0.7855], ["O", 0.3392, 0.8485, 0.9091], ["O", 0.0763, 0.9943, 0.7378], ["O", 0.299, 0.2968, 0.7107], ["Zr", 0.7486, 0.0232, 0.7577], ["O", 0.745, 0.8654, 0.7324], ["O", 0.8299, 0.6853, 0.9604], ["O", 0.5056, 0.1871, 0.9104], ["Zr", 0.3792, 0.8456, 0.6969], ["O", 0.4447, 0.9702, 0.8475], ["O", 0.349, 0.6908, 0.8461], ["Zr", 0.4138, 0.3639, 0.8069], ["O", 0.6519, 0.3301, 0.9608], ["O", 0.3251, 0.6657, 0.6656], ["Mg", 0.6134, 0.4481, 0.8662], ["O", 0.6724, 0.8227, 0.665], ["O", 0.9052, 0.0544, 0.7881], ["Zr", 0.9926, 0.8401, 0.931], ["O", 0.1686, 0.3312, 0.9634], ["O", 0.2526, 0.6918, 0.7823], ["O", 0.1891, 0.7432, 0.7199], ["O", 0.6601, 0.8264, 0.9624], ["O", 0.6474, 0.2904, 0.7234], ["O", 0.5868, 0.8411, 0.786], ["Zr", 0.0237, 0.3199, 0.9337], ["O", 0.338, 0.3462, 0.8987], ["O", 0.0282, 0.5024, 0.9616], ["O", 0.167, 0.9991, 0.9053]]}, "structure_after_r2scan": {"lattice_angstrom": [[9.228, 5.328, 0.0], [-9.228, 5.328, 0.0], [0.0, 0.0, 43.674]], "sites_fractional": [["Si", 0.9954, 0.4979, 0.628], ["Si", 0.165, 0.8352, 0.6285], ["Si", 0.0016, 0.0021, 0.6285], ["Si", 0.1637, 0.335, 0.627], ["Si", 0.3313, 0.6654, 0.6275], ["Si", 0.3335, 0.1671, 0.6253], ["Si", 0.4978, 0.498, 0.6276], ["Si", 0.6662, 0.831, 0.6285], ["Si", 0.4982, 0.998, 0.6273], ["Si", 0.6653, 0.3315, 0.6268], ["Si", 0.8323, 0.6678, 0.6283], ["Si", 0.8315, 0.1656, 0.6267], ["C", 0.164, 0.6664, 0.6144], ["C", 0.3315, 0.9984, 0.613], ["C", 0.166, 0.1685, 0.613], ["C", 0.3329, 0.5003, 0.6132], ["C", 0.4993, 0.8317, 0.6136], ["C", 0.5006, 0.3341, 0.6127], ["C", 0.6652, 0.6645, 0.6137], ["C", 0.833, 0.9988, 0.614], ["C", 0.6642, 0.165, 0.6129], ["C", 0.8313, 0.5002, 0.6136], ["C", 0.999, 0.8339, 0.6138], ["C", 0.9977, 0.334, 0.6129], ["Si", 0.1659, 0.6666, 0.5703], ["Si", 0.3326, 0.999, 0.5698], ["Si", 0.166, 0.1668, 0.5698], ["Si", 0.3336, 0.5002, 0.5699], ["Si", 0.5, 0.8328, 0.5701], ["Si", 0.5005, 0.3339, 0.5696], ["Si", 0.6664, 0.6661, 0.5702], ["Si", 0.8333, 0.9994, 0.5703], ["Si", 0.6659, 0.1661, 0.5698], ["Si", 0.8329, 0.5001, 0.57], ["Si", 0.9998, 0.8334, 0.5703], ["Si", 0.9996, 0.3337, 0.5698], ["C", 0.1667, 0.5, 0.5555], ["C", 0.3333, 0.8333, 0.5555], ["C", 0.1667, 1.0, 0.5555], ["C", 0.3333, 0.3333, 0.5555], ["C", 0.5, 0.6667, 0.5555], ["C", 0.5, 0.1667, 0.5555], ["C", 0.6667, 0.5, 0.5555], ["C", 0.8333, 0.8333, 0.5555], ["C", 0.6667, 1.0, 0.5555], ["C", 0.8333, 0.3333, 0.5555], ["C", 0.0, 0.6667, 0.5555], ["C", 0.0, 0.1667, 0.5555], ["Si", 0.1667, 0.5, 0.5122], ["Si", 0.3333, 0.8333, 0.5122], ["Si", 0.1667, 1.0, 0.5122], ["Si", 0.3333, 0.3333, 0.5122], ["Si", 0.5, 0.6667, 0.5122], ["Si", 0.5, 0.1667, 0.5122], ["Si", 0.6667, 0.5, 0.5122], ["Si", 0.8333, 0.8333, 0.5122], ["Si", 0.6667, 1.0, 0.5122], ["Si", 0.8333, 0.3333, 0.5122], ["Si", 0.0, 0.6667, 0.5122], ["Si", 0.0, 0.1667, 0.5122], ["C", 0.1667, 0.6667, 0.4977], ["C", 0.3333, 0.0, 0.4977], ["C", 0.1667, 0.1667, 0.4977], ["C", 0.3333, 0.5, 0.4977], ["C", 0.5, 0.8333, 0.4977], ["C", 0.5, 0.3333, 0.4977], ["C", 0.6667, 0.6667, 0.4977], ["C", 0.8333, 0.0, 0.4977], ["C", 0.6667, 0.1667, 0.4977], ["C", 0.8333, 0.5, 0.4977], ["C", 0.0, 0.8333, 0.4977], ["C", 0.0, 0.3333, 0.4977], ["Si", 0.1667, 0.6667, 0.4545], ["Si", 0.3333, 0.0, 0.4545], ["Si", 0.1667, 0.1667, 0.4545], ["Si", 0.3333, 0.5, 0.4545], ["Si", 0.5, 0.8333, 0.4545], ["Si", 0.5, 0.3333, 0.4545], ["Si", 0.6667, 0.6667, 0.4545], ["Si", 0.8333, 0.0, 0.4545], ["Si", 0.6667, 0.1667, 0.4545], ["Si", 0.8333, 0.5, 0.4545], ["Si", 0.0, 0.8333, 0.4545], ["Si", 0.0, 0.3333, 0.4545], ["C", 1.0, 0.5, 0.4402], ["C", 0.1667, 0.8333, 0.4402], ["C", 0.0, 0.0, 0.4402], ["C", 0.1667, 0.3333, 0.4402], ["C", 0.3333, 0.6667, 0.4402], ["C", 0.3333, 0.1667, 0.4402], ["C", 0.5, 0.5, 0.4402], ["C", 0.6667, 0.8333, 0.4402], ["C", 0.5, 1.0, 0.4402], ["C", 0.6667, 0.3333, 0.4402], ["C", 0.8333, 0.6667, 0.4402], ["C", 0.8333, 0.1667, 0.4402], ["Si", 1.0, 0.5, 0.3969], ["Si", 0.1667, 0.8333, 0.3969], ["Si", 0.0, 0.0, 0.3969], ["Si", 0.1667, 0.3333, 0.3969], ["Si", 0.3333, 0.6667, 0.3969], ["Si", 0.3333, 0.1667, 0.3969], ["Si", 0.5, 0.5, 0.3969], ["Si", 0.6667, 0.8333, 0.3969], ["Si", 0.5, 1.0, 0.3969], ["Si", 0.6667, 0.3333, 0.3969], ["Si", 0.8333, 0.6667, 0.3969], ["Si", 0.8333, 0.1667, 0.3969], ["C", 0.1667, 0.6667, 0.3824], ["C", 0.3333, 0.0, 0.3824], ["C", 0.1667, 0.1667, 0.3824], ["C", 0.3333, 0.5, 0.3824], ["C", 0.5, 0.8333, 0.3824], ["C", 0.5, 0.3333, 0.3824], ["C", 0.6667, 0.6667, 0.3824], ["C", 0.8333, 0.0, 0.3824], ["C", 0.6667, 0.1667, 0.3824], ["C", 0.8333, 0.5, 0.3824], ["C", 0.0, 0.8333, 0.3824], ["C", 0.0, 0.3333, 0.3824], ["H", 0.1667, 0.6667, 0.3579], ["H", 0.3333, 0.0, 0.3579], ["H", 0.1667, 0.1667, 0.3579], ["H", 0.3333, 0.5, 0.3579], ["H", 0.5, 0.8333, 0.3579], ["H", 0.5, 0.3333, 0.3579], ["H", 0.6667, 0.6667, 0.3579], ["H", 0.8333, 0.0, 0.3579], ["H", 0.6667, 0.1667, 0.3579], ["H", 0.8333, 0.5, 0.3579], ["H", 0.0, 0.8333, 0.3579], ["H", 0.0, 0.3333, 0.3579], ["Si", 0.0044, 0.4992, 0.9994], ["Si", 0.1669, 0.8327, 0.0004], ["Si", 0.0014, 0.9978, 0.999], ["Si", 0.1688, 0.3324, 0.0011], ["Si", 0.3366, 0.6678, 0.0012], ["Si", 0.3323, 0.1653, 0.9998], ["Si", 0.5012, 0.5018, 0.0008], ["Si", 0.6659, 0.8327, 0.9997], ["Si", 0.5015, 0.0017, 0.9992], ["Si", 0.6651, 0.3329, 0.9987], ["Si", 0.8321, 0.6677, 0.9988], ["Si", 0.8343, 0.1679, 0.0004], ["C", 0.1678, 0.6671, 0.0145], ["C", 0.3337, 0.9994, 0.0139], ["C", 0.1668, 0.1647, 0.0143], ["C", 0.3348, 0.5002, 0.0148], ["C", 0.5019, 0.8361, 0.0144], ["C", 0.4997, 0.3334, 0.014], ["C", 0.6674, 0.6671, 0.0146], ["C", 0.8346, 0.0003, 0.0132], ["C", 0.6676, 0.1679, 0.014], ["C", 0.8346, 0.5001, 0.0122], ["C", 1.0, 0.8315, 0.0142], ["C", 0.0011, 0.3328, 0.0147], ["Si", 0.1665, 0.6667, 0.0576], ["Si", 0.3333, 0.9997, 0.0574], ["Si", 0.1665, 0.1659, 0.0575], ["Si", 0.3337, 0.4999, 0.0578], ["Si", 0.5005, 0.8342, 0.0575], ["Si", 0.4999, 0.3332, 0.0574], ["Si", 0.6669, 0.6667, 0.0576], ["Si", 0.8336, 1.0, 0.0571], ["Si", 0.6667, 0.1668, 0.0573], ["Si", 0.8335, 0.5, 0.0567], ["Si", 0.9998, 0.8327, 0.0574], ["Si", 0.9999, 0.3331, 0.0577], ["C", 0.1667, 0.5, 0.0719], ["C", 0.3333, 0.8333, 0.0719], ["C", 0.1667, 1.0, 0.0719], ["C", 0.3333, 0.3333, 0.0719], ["C", 0.5, 0.6667, 0.0719], ["C", 0.5, 0.1667, 0.0719], ["C", 0.6667, 0.5, 0.0719], ["C", 0.8333, 0.8333, 0.0719], ["C", 0.6667, 1.0, 0.0719], ["C", 0.8333, 0.3333, 0.0719], ["C", 0.0, 0.6667, 0.0719], ["C", 0.0, 0.1667, 0.0719], ["Si", 0.1667, 0.5, 0.1153], ["Si", 0.3333, 0.8333, 0.1153], ["Si", 0.1667, 1.0, 0.1153], ["Si", 0.3333, 0.3333, 0.1153], ["Si", 0.5, 0.6667, 0.1153], ["Si", 0.5, 0.1667, 0.1153], ["Si", 0.6667, 0.5, 0.1153], ["Si", 0.8333, 0.8333, 0.1153], ["Si", 0.6667, 1.0, 0.1153], ["Si", 0.8333, 0.3333, 0.1153], ["Si", 0.0, 0.6667, 0.1153], ["Si", 0.0, 0.1667, 0.1153], ["C", 0.1667, 0.6667, 0.1297], ["C", 0.3333, 0.0, 0.1297], ["C", 0.1667, 0.1667, 0.1297], ["C", 0.3333, 0.5, 0.1297], ["C", 0.5, 0.8333, 0.1297], ["C", 0.5, 0.3333, 0.1297], ["C", 0.6667, 0.6667, 0.1297], ["C", 0.8333, 0.0, 0.1297], ["C", 0.6667, 0.1667, 0.1297], ["C", 0.8333, 0.5, 0.1297], ["C", 0.0, 0.8333, 0.1297], ["C", 0.0, 0.3333, 0.1297], ["Si", 0.1667, 0.6667, 0.173], ["Si", 0.3333, 0.0, 0.173], ["Si", 0.1667, 0.1667, 0.173], ["Si", 0.3333, 0.5, 0.173], ["Si", 0.5, 0.8333, 0.173], ["Si", 0.5, 0.3333, 0.173], ["Si", 0.6667, 0.6667, 0.173], ["Si", 0.8333, 0.0, 0.173], ["Si", 0.6667, 0.1667, 0.173], ["Si", 0.8333, 0.5, 0.173], ["Si", 0.0, 0.8333, 0.173], ["Si", 0.0, 0.3333, 0.173], ["C", 1.0, 0.5, 0.1872], ["C", 0.1667, 0.8333, 0.1872], ["C", 0.0, 0.0, 0.1872], ["C", 0.1667, 0.3333, 0.1872], ["C", 0.3333, 0.6667, 0.1872], ["C", 0.3333, 0.1667, 0.1872], ["C", 0.5, 0.5, 0.1872], ["C", 0.6667, 0.8333, 0.1872], ["C", 0.5, 1.0, 0.1872], ["C", 0.6667, 0.3333, 0.1872], ["C", 0.8333, 0.6667, 0.1872], ["C", 0.8333, 0.1667, 0.1872], ["Si", 1.0, 0.5, 0.2306], ["Si", 0.1667, 0.8333, 0.2306], ["Si", 0.0, 0.0, 0.2306], ["Si", 0.1667, 0.3333, 0.2306], ["Si", 0.3333, 0.6667, 0.2306], ["Si", 0.3333, 0.1667, 0.2306], ["Si", 0.5, 0.5, 0.2306], ["Si", 0.6667, 0.8333, 0.2306], ["Si", 0.5, 1.0, 0.2306], ["Si", 0.6667, 0.3333, 0.2306], ["Si", 0.8333, 0.6667, 0.2306], ["Si", 0.8333, 0.1667, 0.2306], ["C", 0.1667, 0.6667, 0.245], ["C", 0.3333, 0.0, 0.245], ["C", 0.1667, 0.1667, 0.245], ["C", 0.3333, 0.5, 0.245], ["C", 0.5, 0.8333, 0.245], ["C", 0.5, 0.3333, 0.245], ["C", 0.6667, 0.6667, 0.245], ["C", 0.8333, 0.0, 0.245], ["C", 0.6667, 0.1667, 0.245], ["C", 0.8333, 0.5, 0.245], ["C", 0.0, 0.8333, 0.245], ["C", 0.0, 0.3333, 0.245], ["H", 0.1667, 0.6667, 0.2695], ["H", 0.3333, 0.0, 0.2695], ["H", 0.1667, 0.1667, 0.2695], ["H", 0.3333, 0.5, 0.2695], ["H", 0.5, 0.8333, 0.2695], ["H", 0.5, 0.3333, 0.2695], ["H", 0.6667, 0.6667, 0.2695], ["H", 0.8333, 0.0, 0.2695], ["H", 0.6667, 0.1667, 0.2695], ["H", 0.8333, 0.5, 0.2695], ["H", 0.0, 0.8333, 0.2695], ["H", 0.0, 0.3333, 0.2695], ["O", 0.6283, 0.5024, 0.909], ["O", 0.4724, 0.6605, 0.9001], ["O", 0.8297, 0.1737, 0.6636], ["O", 0.8219, 0.8148, 0.9064], ["O", 0.083, 0.8306, 0.801], ["O", 0.028, 0.1755, 0.9052], ["O", 0.3362, 0.1644, 0.9621], ["O", 0.8554, 0.6653, 0.725], ["O", 0.1637, 0.8375, 0.667], ["O", 0.5828, 0.4967, 0.7209], ["O", 0.8539, 0.3281, 0.9088], ["Zr", 0.4175, 0.6774, 0.7591], ["O", 0.2385, 0.3089, 0.8417], ["O", 0.3823, 0.9948, 0.793], ["O", 0.3428, 0.1718, 0.6625], ["Zr", 0.4821, 0.1004, 0.755], ["Zr", 0.9676, 0.5017, 0.8792], ["O", 0.8409, 0.1731, 0.7277], ["Zr", 0.2004, 0.6734, 0.9347], ["O", 0.0035, 0.0622, 0.8489], ["O", 0.0057, 0.9832, 0.962], ["Zr", 0.5836, 0.1322, 0.8232], ["O", 0.0811, 0.6725, 0.8447], ["O", 0.5033, 0.9239, 0.7363], ["Zr", 0.066, 0.491, 0.7624], ["Zr", 0.2635, 0.7991, 0.8204], ["O", 0.6416, 0.8486, 0.8498], ["Zr", 0.9007, 0.644, 0.8192], ["O", 0.2331, 0.1726, 0.7897], ["Zr", 0.3004, 0.4932, 0.8688], ["Zr", 0.0042, 0.662, 0.6966], ["O", 0.0383, 0.3354, 0.7882], ["Zr", 0.695, 0.7079, 0.7003], ["O", 0.0696, 0.4074, 0.8547], ["O", 0.6622, 0.3264, 0.6652], ["Zr", 0.1648, 0.1478, 0.8817], ["O", 0.5023, 0.5192, 0.844], ["Zr", 0.4938, 0.8504, 0.8806], ["Zr", 0.6679, 0.1622, 0.9305], ["O", 0.3747, 0.085, 0.7146], ["Zr", 0.3102, 0.4738, 0.6953], ["O", 0.9784, 0.4949, 0.6663], ["O", 0.5073, 0.5049, 0.9626], ["Mg", 0.3341, 0.0038, 0.9337], ["O", 0.4909, 0.4872, 0.6662], ["Zr", 0.7285, 0.4853, 0.7539], ["Zr", 0.5008, 0.3064, 0.6957], ["Zr", 0.9846, 0.2275, 0.8278], ["O", 0.6611, 0.1309, 0.7795], ["O", 0.8365, 0.1812, 0.962], ["Zr", 0.1778, 0.0694, 0.6973], ["O", 0.4716, 0.6809, 0.7133], ["O", 0.5135, 0.2701, 0.8359], ["O", 0.6545, 0.0063, 0.9037], ["O", 0.4909, 0.9872, 0.6648], ["O", 0.9383, 0.4729, 0.7242], ["O", 0.5053, 0.016, 0.9616], ["Zr", 0.4767, 0.3336, 0.9331], ["O", 0.1647, 0.3505, 0.6642], ["O", 0.7142, 0.5998, 0.7895], ["O", 0.5294, 0.3059, 0.7738], ["O", 0.1599, 0.5005, 0.9069], ["O", 0.0217, 0.0114, 0.6658], ["Zr", 0.8182, 0.2916, 0.6966], ["O", 0.9013, 0.5155, 0.7826], ["Zr", 0.0645, 0.991, 0.7803], ["O", 0.8373, 0.6724, 0.6664], ["O", 0.2262, 0.4932, 0.7355], ["O", 0.8045, 0.4909, 0.8537], ["O", 0.1673, 0.8306, 0.9615], ["Mg", 0.8294, 0.9025, 0.8667], ["O", 0.782, 0.1831, 0.8369], ["O", 0.8204, 0.7629, 0.8356], ["O", 0.3384, 0.6702, 0.9641], ["Zr", 0.619, 0.7024, 0.8178], ["Zr", 0.6331, 0.6811, 0.9298], ["O", 0.019, 0.6635, 0.9104], ["O", 0.4344, 0.5354, 0.7861], ["O", 0.336, 0.8417, 0.9093], ["O", 0.0822, 0.975, 0.7358], ["O", 0.2956, 0.2834, 0.7099], ["Zr", 0.7461, 0.0089, 0.7572], ["O", 0.7502, 0.8559, 0.7315], ["O", 0.8278, 0.6801, 0.961], ["O", 0.5035, 0.1805, 0.9109], ["Zr", 0.3869, 0.8372, 0.6966], ["O", 0.4371, 0.956, 0.8472], ["O", 0.3407, 0.6758, 0.8462], ["Zr", 0.406, 0.3455, 0.8071], ["O", 0.6494, 0.3236, 0.961], ["O", 0.3266, 0.6601, 0.6657], ["Mg", 0.6053, 0.4329, 0.8668], ["O", 0.6671, 0.8171, 0.6655], ["O", 0.9022, 0.0346, 0.7875], ["Zr", 0.9885, 0.8323, 0.9316], ["O", 0.167, 0.3279, 0.9639], ["O", 0.245, 0.6723, 0.7826], ["O", 0.1957, 0.7369, 0.7185], ["O", 0.6574, 0.8205, 0.9626], ["O", 0.6481, 0.2837, 0.7241], ["O", 0.5837, 0.8228, 0.7852], ["Zr", 0.0211, 0.3131, 0.9344], ["O", 0.3356, 0.3364, 0.8986], ["O", 0.0272, 0.498, 0.962], ["O", 0.1646, 0.9894, 0.9061]]}, "definitions": "The barrier for holes is the channel's valence edge less the insulator's, and that for electrons is the insulator's conduction edge less the channel's. By our own rule, the glass's valence edge passes over one filled level for every 20 anions, which in oxides usually puts it 0.2 to 0.7 eV under the highest, and with nitrogen can put it further. Its conduction edge passes over up to as many empty levels that are spread over fewer than ten atoms.", "run_times": ["r²SCAN and HSE06 on the channel's crystal (8 atoms): 8 s on 16 vCPUs (Intel Xeon).", "melt, quench and vibrations of the glass with PET-MAD, 6 runs (104 atoms): 2,527 to 2,628 s each on 4 vCPUs (AMD EPYC).", "r²SCAN relaxation of the glass in the DFT code, 6 runs (104 atoms): 164 to 568 s each on 16 vCPUs (AMD EPYC).", "levels of the glass in the DFT code, once with HSE06 and twice with dielectric-dependent PBE0, 6 runs (104 atoms): 197 to 679 s each on 16 vCPUs (AMD EPYC, Intel Xeon).", "melt and quench of the insulator on the channel with PET-MAD, 10 runs (273 atoms): 1,093 to 2,692 s each on 16 vCPUs (AMD EPYC).", "r²SCAN relaxation of the stack in the DFT code, 10 runs (369 atoms): 146 to 376 s each on 16 vCPUs (AMD EPYC, Intel Xeon)."]}